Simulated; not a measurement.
{"formula": "LaMg2MnN4", "space_group": "Pmn2_1", "property": "electric field gradients and quadrupole couplings", "method": {"name": "r²SCAN", "program": "dft", "known_error": "In our tests on 74 crystals, none a known magnet or with a U, 83 quadrupole couplings lay typically 10% from the measured ones, but small ones can be far off, and in four salts with nearly degenerate d orbitals Fe's Mössbauer splittings were mostly 1.6 to 3 times too large."}, "notes": ["The gradients are for atoms at rest. Vzz is the tensor's principal value of largest size. A coupling is the size of eQVzz/h, for the isotope's tabulated quadrupole moment Q (Stone, IAEA, INDC(NDS)-0833, 2021). A site's number counts its element's sites in the structure's order.", "The gradients are those of the magnetic state, whose order, uneven filling of the orbitals or slight distortion can give a site a gradient or an asymmetry that the structure's symmetry forbids. Where it makes a site's atoms differ, the largest is given. An NQR line leaves out the hyperfine field of that order, which would split it.", "The remaining notes are on the crystal's structure and ground state.", "r²SCAN can choose the wrong magnetic order, or give one to a crystal that really has none."], "caution": "The crystal's structure or ground state is in some doubt; see the notes after the results.", "structure": {"cell": {"a": 7.055, "b": 5.747, "c": 5.432}, "sites": [["La", "2a", 0, 0.1443, 0], ["Mg", "4b", 0.2438, 0.3415, 0.4888], ["Mn", "2a", 0, 0.8069, 0.482], ["N", "2a", 0, 0.1206, 0.5231], ["N", "2a", 0, 0.7577, 0.1583], ["N", "4b", 0.2037, 0.6779, 0.6128]], "relaxed_in": "r²SCAN", "starting_structure": "a calculated one from the Alexandria database"}, "values": {"sites": {"La": {"Vzz_1e21_V_per_m2": 10.2, "asymmetry": 0.04, "isotope": "139La", "quadrupole_coupling_size_MHz": 50.9, "highest_NQR_line_MHz": 10.9}, "Mg": {"Vzz_1e21_V_per_m2": -0.96, "asymmetry": 0.73, "isotope": "25Mg", "quadrupole_coupling_size_MHz": 4.63, "highest_NQR_line_MHz": 1.28}, "Mn": {"Vzz_1e21_V_per_m2": -1.97, "asymmetry": 0.12, "Vzz_axis": "at 55° to its shortest bond (to N)", "isotope": "55Mn", "quadrupole_coupling_size_MHz": 15.7, "highest_NQR_line_MHz": 4.69}, "N1": {"Vzz_1e21_V_per_m2": 2.51, "asymmetry": 0.53, "isotope": "14N", "quadrupole_coupling_size_MHz": 1.24, "highest_NQR_line_MHz": 1.09}, "N2": {"Vzz_1e21_V_per_m2": 2.28, "asymmetry": 0.13, "isotope": "14N", "quadrupole_coupling_size_MHz": 1.13, "highest_NQR_line_MHz": 0.884}, "N3": {"Vzz_1e21_V_per_m2": 2.29, "asymmetry": 0.49, "isotope": "14N", "quadrupole_coupling_size_MHz": 1.13, "highest_NQR_line_MHz": 0.986}}}, "ground_state": {"method": "r²SCAN", "program": "dft", "energy_above_hull_meV_per_atom": 82, "magnetic_order": "ferromagnetic", "kind_of_order_is_decided_in_this_method": false}, "notes_on_the_results": {"notes": ["Among the atoms of Mn, Vzz lies along 2 different directions.", "By Löwdin's projections, Mn's d orbitals hold 5.31 electrons, and dxy + dx²−y² − (dxz + dyz)/2 − dz² is −0.03, with z along the axis of Vzz. These counts move charge from anions to cations, so they compare only between sites with like neighbours, and to about 0.03 electron. A positive imbalance makes Vzz more positive, but uneven p orbitals, which aren't counted, often outweigh it.", "The remaining notes are on the crystal's structure and ground state.", "The magnetic order is undecided, since the lowest states are too close to rank with confidence.", "The gap depends on the order: in r²SCAN and on the same k-points, another state, with opposed spins and no net moment, has a gap that is 0.18 eV wider.", "Without a U, the gap in r²SCAN of a compound with moments on an open d shell can be several times too narrow."]}, "run_times": {"this_property": ["r²SCAN single point with electric field gradients (16 atoms, 192 k-points, spin-polarised): 21 s on 16 vCPUs (AMD EPYC).", "r²SCAN single point (16 atoms, 192 k-points, spin-polarised): 39 s on 16 vCPUs (AMD EPYC).", "Together these used 16 vCPU-minutes."]}}